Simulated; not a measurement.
{"formula": "Ba2AgZn3Ge4", "space_group": "P-4m2", "property": "optical response and colour of a metal", "method": {"name": "r²SCAN", "program": "dft", "known_error": "In our tests on 21 metals, its reflectance near 633 nm missed the measured one by 4 percentage points in the median, but by 19 to 28 in copper, TiN and AuAl₂, and in an earlier test by 38 in VN."}, "notes": ["The spectrum is that of independent particles, without local fields or spin–orbit coupling. The free electrons' damping isn't calculated, but taken as 0.1 eV. The transitions between bands are smeared by 0.1 eV, and their lifetimes, which would smooth peaks and dips, are left out.", "A reflectance is a flat surface's at normal incidence, and the colour is that of its mirror reflection in daylight. They and ε are means over polarisations. The film is free-standing and has that mean ε, and the sunlight is AM1.5G. The sphere is far smaller than the wavelength, and a value for a range is a mean over photon energy. The dip is the lowest clear local minimum from 390 to 750 nm, and its place is only rough.", "The lowest plasmon is taken as the first energy at which ε₁ rises through zero with an ε₂ under 2, or under 5 if that zero is sharp. The strongest peak of energy loss can lie far higher. Over 8 eV ε₁ often grazes zero, so the plasmon can be many eV wide, and another zero could have counted. Its energy hasn't been tested against measurement."], "structure": {"cell": {"a": 4.528, "c": 10.73}, "sites": [["Ba", "2g", 0, 0.5, 0.2506], ["Ag", "1a", 0, 0, 0], ["Zn", "1b", 0.5, 0.5, 0], ["Zn", "2g", 0, 0.5, 0.6279], ["Ge", "1c", 0.5, 0.5, 0.5], ["Ge", "1d", 0, 0, 0.5], ["Ge", "2g", 0, 0.5, 0.8685]], "relaxed_in": "r²SCAN", "starting_structure": "a calculated one from the Alexandria database"}, "values": {"unscreened_plasma_energy_of_free_electrons_eV": 3.99, "least_unscreened_plasma_energy_over_polarisations_eV": 3.05, "polarisation_of_plasmon_and_onset": "across c", "lowest_plasmon_eV": 11.94, "interband_onset_eV": null, "reflectance_percent": {"450 nm": 51, "550 nm": 47, "633 nm": 45, "650 nm": 44}, "permittivity_at_633_nm": {"ε1": 5.4, "ε2": 15}, "dip_in_reflectance": {"wavelength_nm": 680, "reflectance_percent": 43}, "interband_ε2": {"0.5 eV": 74, "0.75 eV": 43, "1 eV": 22, "1.25 eV": 11, "1.5 eV": 8.6, "2 eV": 16, "3 eV": 15, "5 eV": 7.2}, "colour_CIELAB": {"L*": 74, "a*": 1, "b*": -4, "C*": 4}, "sunlight_absorbed_by_an_opaque_piece_percent": 43, "daylight_through_a_10_nm_film_percent": 28, "width_of_hyperbolic_range_eV": 0.04, "absorption_of_a_small_sphere_in_water_um2_per_um3": {"400 to 700 nm": 15, "700 to 1350 nm": 8.4}, "mean_interband_ε2_from_800_to_2500_nm": 28}, "ground_state": {"method": "r²SCAN", "program": "dft", "energy_above_hull_meV_per_atom": 34, "magnetic_order": "none"}, "notes_on_the_results": {"notes": ["The free electrons' plasma energy is 3.99 eV (4.4 across c and 3.0 along c). The plasmon is given for light polarised across c, where the crystal conducts best. That polarisation's ε₁ first rises through zero at 1.79 eV, but with an ε₂ of 10 that is too damped to count as a plasmon. The lowest zero that is sharp, or has little loss, is the plasmon at 11.94 eV.", "Up to 8 eV, the mean ε₂ of the transitions between bands has a local peak of 18 at 2.7 eV. For light polarised across c, the ε₂ of the transitions between bands is already over 1 at 0.3 eV, the lowest energy that is looked at, so no onset is given. A clear window, in which it stays under 1 just above the plasmon, is looked for only where the plasmon lies under 5 eV.", "At 633 nm, depending on the polarisation, it reflects 43% across c and 49% along c, a contrast of 5 points by the unrounded values.", "Between 0.5 and 5 eV, a small sphere of it in water absorbs with its most prominent peak at 1.68 eV, where its cross-section for each volume is 14 μm² per μm³ and ε is −3.0 + 9.6i for the polarisation that absorbs most. By 5 eV that cross-section has risen further, to 74. The sphere's plasmon needs ε₁ near −3.5 and a small ε₂.", "From 1.26 eV to 1.79 eV, ε₁ is negative for one polarisation and positive for another, and that is the widest of several such stretches. But to count as hyperbolic it has to be larger in size than ε₂ in both, and no such range is 0.05 eV wide. Within that stretch it comes nearest at 1.44 eV, where ε is −12 + 11i across c and 7.0 + 6.3i along c."]}, "run_times": {"this_property": ["r²SCAN single point with independent-particle optics (10 atoms, 256 k-points, 128-point k-mesh for the optics, 140 bands, k·p interpolation between the k-points): 1.9 min on 4 vCPUs (AMD EPYC)."]}}